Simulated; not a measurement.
{"formula": "YScO2S", "space_group": "P4mm", "property": "relaxed structure and formation energy", "method": {"name": "r²SCAN", "program": "dft", "known_error": "On oxides and halides in our tests, it missed measured formation enthalpies by 0.07 eV per atom and volumes by 1% on average. Its competing phases and elements may have used any of our builds. Put on one zero, their energies agreed within 0.13 meV per atom in nine of ten, but about one magnetic run in fifty ended in another state."}, "notes": ["A learned potential took the relaxation's first steps, and DFT finished it. No distortion of lower symmetry was looked for, except any that an order of spins or orbitals brings, so the crystal may be unstable against one.", "The hull is built from a list of measured and predicted phases of these elements, in the same method. Most of those were relaxed by a learned potential and then loosely by DFT, which in a few left the potential's cell as it was.", "In our tests the cohesive energies of 22 transition metals missed by 0.4 eV per atom on average, and a compound carries its elements' errors in proportion.", "Our list of phases has no other structure of this formula, so none was compared.", "The gap in r²SCAN is typically 20 to 30% too narrow, by our tests."], "structure": {"cell": {"a": 3.82, "c": 5.832}, "sites": [["Y", "1a", 0, 0, 0], ["Sc", "1b", 0.5, 0.5, 0.3408], ["O", "2c", 0.5, 0, 0.2156], ["S", "1b", 0.5, 0.5, 0.7695]], "relaxed_in": "r²SCAN", "before_relaxation": {"source": "a calculated one from the Open Quantum Materials Database", "space_group": "P4mm", "cell": {"a": 3.816, "c": 5.779}, "sites": [["Y", "1a", 0, 0, 0], ["Sc", "1b", 0.5, 0.5, 0.349], ["O", "2c", 0.5, 0, 0.2214], ["S", "1b", 0.5, 0.5, 0.7781]]}}, "values": {"formation_energy_eV_per_atom": -3.389, "energy_above_hull_meV_per_atom": 38, "cohesive_energy_eV_per_atom": 6.75, "band_gap_eV": 3.61, "gap_is_direct": false, "least_direct_gap_eV": 3.71, "density_g_per_cm3": 3.86, "volume_Å3_per_atom": 17.02, "magnetic_order": "none", "dimensions_of_bonding": 3, "is_polar": true, "nearest_neighbours_Å": {"Sc–O": 2.05, "Y–O": 2.29, "Sc–S": 2.5}, "neighbours": {"Y": "4 O at 2.29 Å and 4 S at 3.02 Å", "Sc": "4 O at 2.05 Å and 1 S at 2.50 Å [ScO₄S square pyramid; 1 more S at 3.33 Å]", "O": "2 Sc at 2.05 Å (138° apart) and 2 Y at 2.29 Å", "S": "1 Sc at 2.50 Å and 4 Y at 3.02 Å"}, "shortest_distances_of_other_pairs_Å": {"Y–Sc": 3.35, "Y–Y": 3.82, "Sc–Sc": 3.82}, "lowest_mixture_of_other_formulas": [{"formula": "Sc2O2S", "space_group": "P6_3/mmc", "share_of_atoms": 0.5, "formation_energy_eV_per_atom": -3.338, "structure_is_from": "the Materials Project"}, {"formula": "Y2O2S", "space_group": "P-3m1", "share_of_atoms": 0.5, "formation_energy_eV_per_atom": -3.516, "structure_is_from": "the Materials Project"}], "energy_above_that_mixture_meV_per_atom": 38}, "notes_on_the_results": {"notes": ["Through its 4 O and 4 S, Y shares faces with 4 Y, edges with 4 Sc, and corners with 4 Y and 4 Sc. Through its 4 O and 1 S, Sc shares edges with 4 Y, and corners with 4 Y and 4 Sc (Sc–O–Sc 138°).", "The formation energy is relative to hcp Y (ferromagnetic in r²SCAN, unlike the real metal; the moments lower that metal by about 40 meV per Y atom), hcp Sc (ferromagnetic in r²SCAN, unlike the real metal; the moments lower that metal by about 40 meV per Sc atom), O₂ molecules and orthorhombic S₈.", "No moments survive from a start with parallel spins.", "The band gap is indirect, from Z to R. The least direct gap lies at R."]}, "run_times": {"relaxation_and_ground_state": ["The learned potential PET-MAD, first guess at the structure, which DFT may not use (5 atoms): 10 s on 4 vCPUs (AMD EPYC).", "r²SCAN single point, 2 runs (5 atoms): 10 s (490 k-points) and 11 s (100 k-points, spin-polarised) on 4 vCPUs (AMD EPYC).", "r²SCAN relaxation (5 atoms, 100 k-points, 6 steps): 11 s on 4 vCPUs (AMD EPYC).", "r²SCAN single point with band energies, 2 runs (5 atoms, 100 k-points): 8 s (bands at 21 k-points) and 10 s (bands at 89 k-points) on 4 vCPUs (AMD EPYC).", "Together these used 4.0 vCPU-minutes."]}}